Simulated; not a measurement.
{"step": "cyclo[C(CC)CCHCHCH]* → CCHCHCHCCC*", "face": "CoAl(110)", "about": "Part of a network of reactions for the thermal atomic layer deposition of CoAl on itself. The slab was cut from the crystal at rev-vdW-DF2's lattice (a = 2.839 Å), and is 6.2 Å thick, with its lowest 50% of atoms held and Al and Co outermost. It's the face that NiAl and RhAl have lowest in rev-vdW-DF2, and its surface energy is 5% above that of CoAl's own lowest, (210), at the middle of the film's range of chemical potentials. In rev-vdW-DF2's tests of this slab with Cl, CO and an adatom, a finer k-mesh than the energies' moved an energy of adsorption by up to 0.02 eV (0.8%), a wider cell (where the site was the same) by 0.006 eV (0.3%), and more held layers by 0.04 eV (1.9%), where the percentages are of those energies' mean size. The clean slab has no moment in rev-vdW-DF2, but r²SCAN+rVV10 has a magnetic state that is 41 meV an atom lower, which isn't used.", "method": "Plane-wave PAW DFT in our DFT code. rev-vdW-DF2 made the structures and vibrations, from starts that learned potentials proposed, and r²SCAN+rVV10, optB88-vdW and RPBE are single points on those structures. optB88-vdW is close kin to rev-vdW-DF2, so their agreement shows little, and RPBE has no dispersion, so it binds large fragments too weakly. A star marks what is adsorbed. Each fragment is alone in its cell on a clean face, where a film that grows is crowded and rough. Energies are electronic, with no zero-point energy unless they say so. The slab is Al32Co32, with its lowest 32 atoms held, in a cell of 0.91 nm² by 25 Å, with a dipole correction. Its k-mesh is 2×2 shifted for structures and 3×3 shifted for energies, which are extrapolated from a Gaussian smearing of 0.2 eV. Each energy had a search for lower electronic states. rev-vdW-DF2's also tested for a magnet, and the other methods have spin only where it found one. Wavenumbers are with the slab held still, so by the reduced mass the stretch of a bond to one of its atoms is too low, by up to about half where that atom is much the lighter. Reactants and products are each at their lowest found, and apart, from runs that aren't among those timed here. Atoms count as bonded within 1.22 times the sum of their covalent radii plus 0.1 Å, and hollows of different stacking aren't told apart.", "search": "The learned potential PET-MAD began 18 scans and 40 guesses with the bonds half made, and refined the lowest, which it also tried at 24 other places. Another learned potential climbed from 32 copies of the lowest tops. DFT tried 3 of the lowest paths, and a lower one may exist. Moves between sites and conformers are taken to be faster than the step. One calculator jumped between all these structures, which is the likely cause of any warning on its trajectory's energy.", "known_errors": ["Against 15 barriers of small molecules on Ru, Rh, Ir and NiAl, derived from measurements (three are those of functionals that match molecular beams, one of them RPBE), the mean absolute error was 0.41 eV (46% of the mean size) in rev-vdW-DF2, 0.50 (55%) in r²SCAN+rVV10, 0.35 (39%) in optB88-vdW and 0.16 (18%) in RPBE. On average rev-vdW-DF2 put the 7 from the gas 0.56 eV (77%) too low, the 5 splittings on the surface 0.29 eV (31%) too low and the 3 recombinations 0.28 eV (22%) too high. In rev-vdW-DF2, 29 differences between them of over 0.2 eV (0.87 on average) were 58% off, and 86% had the right sign. So rev-vdW-DF2 missed our pass mark (0.2 eV and 25%, with differences under 50% off and 85% right in sign). RPBE met it. Trends between faces are barely tested. No measured case had a halogen, a precursor or a large ligand, or was on Mo or a silicide.", "A random 162 steps were searched again on PET-MAD alone, about three times as hard and from another seed. In rev-vdW-DF2 its top was over 0.1 eV lower (about 14% of a typical barrier) in 24, and that much higher in 11. Only 10 of the lower ones were converged saddles that lead to the products, and those were at most 0.5 eV lower.", "As a test of the program alone, VASP made r²SCAN+rVV10 single points on the same structures for 1099 steps of smaller fragments without spin. Its barriers differed from our DFT code's by a mean 0.004 eV (0.6% of their mean size), and by at most 0.03."], "outcome": "The top is a saddle that was converged on DFT's forces, with a negative curvature along its mode. DFT relaxations from its two sides gave the structures before and after it. Those could stop at 0.05 eV/Å, so either may be a shelf and no true minimum.", "top_above_the_reactants_eV": {"rev-vdW-DF2": 0.87, "r²SCAN+rVV10": 0.93, "optB88-vdW": 0.84, "RPBE": 0.81, "range": "0.12 eV, 14% of their mean size (0.09 eV without RPBE)"}, "reaction_energy_eV": {"rev-vdW-DF2": 0.21, "r²SCAN+rVV10": 0.2, "optB88-vdW": 0.2, "RPBE": 0.2, "range": "0.01 eV, 5% of their mean size (0.01 eV without RPBE)", "signs": "agree"}, "rates": {"about": "By transition-state theory, at kT/h over the highest in free energy of the top and the two sides, with no tunnelling, diffusion or count of equivalent paths. Where two fragments meet, a constant is per site, and is to be multiplied by both coverages. The adsorbate's atoms vibrate harmonically on a rigid slab, with imaginary modes and those under 50 cm⁻¹ raised to that, which understates the entropy of what is loosely bound.", "°C": [200, 300, 400], "forward": {"rev-vdW-DF2_zero_point_change_to_the_top_eV": -0.07, "rev-vdW-DF2_prefactor_over_the_top_at_300_°C_per_s": "2.2e+13", "log10_rate_constant_per_s": {"rev-vdW-DF2": [4.8, 6.4, 7.5], "r²SCAN+rVV10": [4.2, 5.9, 7.0], "optB88-vdW": [5.0, 6.6, 7.6], "RPBE": [5.4, 6.8, 7.9], "range": [1.2, 0.9, 0.9], "range_without_RPBE": [0.8, 0.7, 0.6]}}, "backward": {"rev-vdW-DF2_zero_point_change_to_the_top_eV": -0.04, "rev-vdW-DF2_prefactor_over_the_top_at_300_°C_per_s": "1.8e+13", "log10_rate_constant_per_s": {"rev-vdW-DF2": [6.7, 7.9, 8.7], "r²SCAN+rVV10": [6.0, 7.3, 8.2], "optB88-vdW": [6.8, 8.0, 8.8], "RPBE": [7.1, 8.2, 9.0], "range": [1.1, 0.9, 0.8], "range_without_RPBE": [0.8, 0.7, 0.6]}}}, "in_rev-vdW-DF2": {"apart": {"cyclo[C(CC)CCHCHCH]*": "C to 1 Al and 2 Co; C to 1 Al and 1 Co (×2); C to 1 Al; C to 1 Co", "CCHCHCHCCC*": "C to 2 Al and 1 Co (×2); C to 1 Al and 2 Co (×2)"}, "along_the_path": {"before": {"eV_against_the_top_on_the_structures_mesh": -0.89, "parting_C3–C4_Å": 1.46, "bonded": "C to 1 Al and 2 Co; C to 1 Al and 1 Co (×2); C to 1 Al; C to 1 Co"}, "top": {"eV_against_the_top_on_the_structures_mesh": 0.0, "parting_C3–C4_Å": 2.18, "bonded": "C to 1 Al and 2 Co (×2); C to 1 Al and 1 Co; C to 1 Al; C to 1 Co"}, "after": {"eV_against_the_top_on_the_structures_mesh": -0.3, "parting_C3–C4_Å": 2.83, "bonded": "C to 1 Al and 2 Co; C to 1 Al and 1 Co; C to 1 Al; C to 2 Al and 2 Co"}}, "at_the_top": {"bonds_to_the_slab_Å": {"C1–Co(s)": [1.85, 2.02], "C1–Al(s)": [2.15], "C2–Co(s)": [2.06], "C2–Al(s)": [2.5], "C3–Al(s)": [2.18], "C4–Co(s)": [1.82, 2.06], "C4–Al(s)": [2.15], "C5–Co(s)": [2.35]}, "own_bonds_Å": {"C1–C2": 1.32, "C2–C3": 1.37, "C4–C5": 1.41, "C5–C7": 1.43, "C3–C9": 1.4, "C7–C9": 1.39}, "bader_charge_e": -1.98, "bader_charges_e": {"C1": -0.65, "C2": -0.41, "C3": -0.32, "C4": -0.69, "C5": -0.07, "C7": -0.01, "C9": 0.02}, "work_function_eV": {"clean": 5.0, "with_it": 4.41}, "d_band_centre_of_the_bonded_atoms_when_clean_eV": -0.72, "largest_move_of_a_slab_atom_Å": 0.2, "wavenumbers_cm-1": "294i 70 147 190 230 254 295 324 376 421 448 466 519 583 664 751 775 885 911 1036 1101 1170 1254 1319 1416 1447 1667 3042 3074 3110", "structure_Å": "C1 0.00 0.00 1.19; C2 0.34 1.19 1.64; C3 0.41 2.52 1.97; C4 -1.08 3.92 1.23; C5 -0.75 4.86 2.23; H6 -1.44 5.67 2.47; C7 0.29 4.56 3.15; H8 0.56 5.26 3.94; C9 0.86 3.30 3.05; H10 1.60 2.93 3.76; Al(s) -1.44 0.95 -0.10; Co(s) 1.24 0.82 -0.18; Co(s) -0.37 -1.31 -0.06; Al(s) 0.44 3.18 -0.10; Co(s) -0.51 5.44 -0.03; Co(s) -2.11 3.31 -0.14"}}, "run_times": ["a search for a fragment's poses with the learned potential PET-MAD (74 atoms): 540 s on 16 vCPUs (AMD EPYC).", "a search for a step's saddles with the learned potential PET-MAD (74 atoms): 733 s on 16 vCPUs (Intel Xeon).", "rev-vdW-DF2 search for a saddle and its ends in our DFT code, with the learned potential PET-MAD choosing the steps, 2 runs (74 atoms): 356 to 369 s each on 16 vCPUs (AMD EPYC, Intel Xeon).", "rev-vdW-DF2 relaxation of a slab in our DFT code (64 atoms): 17 s on 16 vCPUs (AMD EPYC).", "rev-vdW-DF2 single point on a slab in our DFT code, with a search for lower electronic states, 3 runs (64 to 74 atoms): 11 to 360 s each on 16 vCPUs (AMD EPYC).", "r²SCAN+rVV10 single point on a slab in our DFT code, with a search for lower electronic states, 2 runs (64 to 74 atoms): 66 to 309 s each on 16 vCPUs (AMD EPYC, Intel Xeon).", "optB88-vdW single point on a slab in our DFT code, with a search for lower electronic states, 2 runs (64 to 74 atoms): 23 to 58 s each on 16 vCPUs (AMD EPYC, Intel Xeon).", "RPBE single point on a slab in our DFT code, with a search for lower electronic states, 2 runs (64 to 74 atoms): 18 to 23 s each on 16 vCPUs (AMD EPYC).", "searches for saddles and their ends with a learned potential, and not DFT (74 atoms): 6 s on one shared H100.", "rev-vdW-DF2 force constants of an adsorbate by finite differences in our DFT code, 2 runs (74 atoms): 673 to 1,004 s each on 16 vCPUs (Intel Xeon)."]}